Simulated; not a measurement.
{"property": "capture of carriers at a defect's level", "host": "wurtzite AlN", "formula": "AlN", "space_group": "P6_3mc", "defect": "Li on a site of Al next to Y on a site of Al", "symbol": "Li_Al–Y_Al", "level": "(+1/0)", "method": "Every value is calculated by DFT, and not measured, in our plane-wave PAW DFT code. Each is under its method's name: the screened hybrid HSE06; DD-r²SCAN, which is r²SCAN with a share of 1/ε∞ = 0.236 of unscreened exact exchange; the middle-range hybrid HISS; or plain r²SCAN, whose gap is too narrow. The cell has 160 sites, on r²SCAN's lattice, with one mean-value k-point and smooth cutoffs centred on 480 eV (HSE06 and HISS) and 510 eV (DD-r²SCAN and r²SCAN). Each charge's start came from a search of many sites, shapes and spins in r²SCAN and HSE06, on an earlier build. HSE06 relaxed those starts. To find two states that a downhill path joins, one charge's structure is then given the other charge and relaxed. Each method relaxed both states at those spins, and followed each along the line through the minima, with closed shells kept unpolarised. Lower electronic states were searched for at both minima's structures, and not at the other points. The points take a looser SCF tolerance than the default, which moved a test's energy by under 0.2 meV. Where the carrier leaves its orbital on the defect, the difference of the two curves is extended as a straight line. Levels have Kumagai and Oba's correction (Phys. Rev. B 89, 195205), and count from that method's own band edges. The ions beyond the cell are added, as a second vibration that a point charge displaces, to the relaxation energies, Huang–Rhys factors, light, barriers and cross-sections. Cross-sections follow Alkauskas, Yan and Van de Walle (Phys. Rev. B 90, 075202), on each method's anharmonic curves. All take HSE06's electron–phonon coupling with the bands within 26 meV of the edge, uncorrected for the cell's charge, and a point charge's Sommerfeld factor at HSE06's harmonic mean mass. That analysis is by our own code. There is no spin–orbit coupling, dispersion term, vibrational entropy or narrowing of the gap by vibrations.", "lab_check": {"result": "This kind missed most of the marks that were set before it was compared with measurements. Only its levels passed. The figures are HSE06's, mostly for Si, Ge and GaN, and no gate oxide or silicon nitride was checked.", "levels": "Passed in HSE06 and DD-r²SCAN, and missed in the other two. 55 of 57 were found, and missed by 0.13 eV on average (10% of the gap), and by up to 0.67. DD-r²SCAN's missed by 0.13, HISS's by 0.18 and r²SCAN's by 0.28. Differences within a host missed by 0.14 eV, which is 90% of their mean size, though those over 0.2 eV had the right sign in 93% of pairs. The only three in oxides (Ga₂O₃ and ZnO) were all about 0.4 eV too shallow (34 to 71% of their depth). HSE06's gaps of GaN and AlN are 8% too narrow, and the other hybrids' 5 to 16% too wide. Oxides' gaps may be further off.", "relaxation_energies": "Missed. 20 were too large by 0.17 eV on average (53% of the measured mean), as an offset and not a factor, and the other hybrids' were larger still. In GaN about 0.07 eV of that comes from how the measured ones are defined. Changes within a host were good to 28%, and those over 0.1 eV had the right sign in 96% of pairs. Ten phonon energies were 37% too low, largely as they leave out the ions beyond the cell.", "light": "Missed. All 16 energies were too low, by 0.45 eV on average (17%; DD-r²SCAN's missed by 12% and HISS's by 11%) and by up to 1.3 in ZnO, though changes over 0.2 eV within a host all had the right sign. Ten widths in GaN were within 11% on average, but their order was unreliable.", "cross_sections": "Missed badly. 30 of 44 got a value. The 16 that release under three times their relaxation energy were off by a median factor of 10, and by up to 10⁵. The other 14 were off by a median factor of about 6,000, and by up to 10¹⁰ or more, nearly all too low, as were all 7 at attractive centres.", "barriers": "Missed. The cross-sections' own had a value for only 11, which missed by 0.02 eV on average, or as much as their size. Of the 16 classical barriers on the curves, 8 were under 0.1 eV, and the rest were 0.12 to 2.3 eV. So a high barrier or a small cross-section here doesn't show that the real capture is slow."}, "known_error": "A random sample, of 69 levels of 25 defects, was repeated in HSE06 in a cell about twice as large, at one k-point. In gaps over 2 eV the levels moved by 0.3% of the gap on average, the relaxation energies by 1.5% of their mean and the barriers by 5% of theirs. In narrower gaps those were 1.3%, 7% and 27%, the last mostly in a few cases. Cross-sections typically moved under twofold, but at worst by over 10⁵ (in Ge). By the later, fuller set of those repeats, about one in nine distances between the minima, and one in seven Huang–Rhys factors, moved by 10% or more. Searching 26 crossings in all coordinates changed their barriers by about 20% of their mean, and lowered 5 by over 0.1 eV. In a small cell, VASP's HSE06 repeated 172 sums of the two relaxation energies to 0.3% of their mean in the wider gaps, and to 0.5% in the narrower. In one more it ended in another electronic state, and was 55% higher. A barrier that rests on an extended curve is rough. Searching 61 defects again, with three times the random moves, found a lower state at 7 of their 183 stable charges (4%).", "definitions": "Q is the mass-weighted distance along the straight line from the higher charge's minimum (x = 0) to the lower's (x = 1). A charge's relaxation energy is its energy at the other's structure above its own minimum. Its phonon energy is from the cell's curvature along Q about that minimum, and its Huang–Rhys factor counts the phonons in its relaxation. A barrier on the curves is the least classical energy at which the two states meet, with the carrier at its band's edge. Tunnelling or a crossing off the line can make a real activation energy far lower, and a repulsive centre's field adds to it. Marcus's is (released − λ)²/4λ, for the mean relaxation energy λ, where the two are within twofold. A capture is inverted if it releases more than the final charge's relaxation energy. Light's energies are vertical ones, between the level and that band's edge. They're given where they lie in the gap and both charges keep the carrier on the defect, and don't show that it glows. A width is at half height, for a Gaussian. It takes one vibration along the line for all those in the cell, and so is narrower than they would give wherever soft and stiff ones both take part. A cross-section is for direct capture by many phonons alone, into one final structure, and is the coefficient over √(3kT/m), with the density-of-states mass. It leaves out capture through excited or hydrogen-like states, other vibrations, Auger capture and light, so a real one can be far larger. The carrier is taken to be in its band, though many oxides trap holes by themselves. A host's atom between the sites, with an empty site beside it, has sometimes just swung aside by about 1 Å, with its bonds whole. A small v is a vacancy.", "notes_with_values_in_HSE06_unless_they_name_another_method": ["Some of these results are doubtful; see the notes after them."], "band_gap_eV": {"HSE06": 5.59, "DD-r²SCAN": 6.65, "HISS": 6.62, "r²SCAN": 4.91}, "level_above_valence_band_eV": {"HSE06": 3.29, "DD-r²SCAN": 3.76, "HISS": 3.79, "r²SCAN": 2.7}, "distance_between_the_minima_u½Å": {"HSE06": 2.07, "DD-r²SCAN": 2.07, "HISS": 2.07, "r²SCAN": 2.06}, "longest_move_of_an_atom_Å": {"HSE06": 0.25, "DD-r²SCAN": 0.26, "HISS": 0.26, "r²SCAN": 0.24}, "part_of_each_relaxation_energy_from_ions_beyond_the_cell_eV": 0.2, "states": [{"charge": 1, "net_spin_μB": 1, "structure_in_HSE06": "One Li lies 0.42 Å from a 4-fold site of Al, with 4 N at 1.87 to 2.07 Å. One Y lies 0.42 Å from a 4-fold site of Al, with 5 N at 2.15 to 2.85 Å. Those two atoms are 3.00 Å apart. Of the host's other atoms, these have drawn together: N–N from 3.11 to 1.38 Å. Of the host's other atoms, these have drawn apart: N–Al from 1.89 to 3.23 Å.", "relaxation_energy_eV": {"HSE06": 1.17, "DD-r²SCAN": 1.24, "HISS": 1.28, "r²SCAN": 1.14}, "phonon_energy_meV": {"HSE06": 43, "DD-r²SCAN": 44, "HISS": 45, "r²SCAN": 43}, "Huang_Rhys_factor": {"HSE06": 24.0, "DD-r²SCAN": 25.0, "HISS": 26.0, "r²SCAN": 24.0}}, {"charge": 0, "net_spin_μB": 2, "structure_in_HSE06": "One N lies between the sites, with 1 N at 1.37 Å, 1 Li at 1.89 Å and 2 Al at 1.97 to 1.98 Å. One Li lies 0.43 Å from a 4-fold site of Al, with 4 N at 1.88 to 2.19 Å. One Y lies 0.38 Å from a 4-fold site of Al, with 5 N at 2.15 to 2.88 Å. A 4-fold site of N is empty, 1.18 Å from the N, 1.93 Å from the Li and 4.42 Å from the Y.", "relaxation_energy_eV": {"HSE06": 1.18, "DD-r²SCAN": 1.26, "HISS": 1.3, "r²SCAN": 1.12}, "phonon_energy_meV": {"HSE06": 46, "DD-r²SCAN": 47, "HISS": 48, "r²SCAN": 45}, "Huang_Rhys_factor": {"HSE06": 23.0, "DD-r²SCAN": 24.0, "HISS": 25.0, "r²SCAN": 22.0}}], "electron_capture": {"reaction": "Li_Al–Y_Al(+1) + e⁻ → Li_Al–Y_Al(0)", "centre": "attractive", "energy_released_eV": {"HSE06": 2.3, "DD-r²SCAN": 2.89, "HISS": 2.83, "r²SCAN": 2.21}, "barrier_rests_on_an_extended_curve_in": "HSE06, DD-r²SCAN, HISS and r²SCAN", "barrier_on_the_curves_eV": {"HSE06": "0.3 to 0.5, by where the extension begins", "DD-r²SCAN": "0.5 to 0.9, by where the extension begins", "HISS": "0.4 to 0.8, by where the extension begins", "r²SCAN": "0.3 to 0.5, by where the extension begins"}, "Marcus's_barrier_eV": {"HSE06": 0.27, "DD-r²SCAN": 0.54, "HISS": 0.46, "r²SCAN": 0.26}, "emitted_light_eV": {"HSE06": 1.13, "DD-r²SCAN": 1.63, "HISS": 1.53, "r²SCAN": 1.09}, "its_width_at_0_K_eV": {"HSE06": 0.57, "DD-r²SCAN": 0.6, "HISS": 0.61, "r²SCAN": 0.55}, "absorbed_light_that_frees_the_carrier_eV": {"HSE06": 3.48, "DD-r²SCAN": 4.13, "HISS": 4.1, "r²SCAN": 3.35}, "no_cross_section": "The curves give none."}, "hole_capture": {"reaction": "Li_Al–Y_Al(0) + h⁺ → Li_Al–Y_Al(+1)", "centre": "neutral", "energy_released_eV": {"HSE06": 3.29, "DD-r²SCAN": 3.76, "HISS": 3.79, "r²SCAN": 2.7}, "barrier_rests_on_an_extended_curve_in": "HSE06", "Marcus's_barrier_eV": {"HSE06": 0.95, "DD-r²SCAN": 1.26, "HISS": 1.22, "r²SCAN": 0.54}, "emitted_light_eV": {"HSE06": 2.12, "DD-r²SCAN": 2.52, "HISS": 2.51, "r²SCAN": 1.56}, "its_width_at_0_K_eV": {"HSE06": 0.59, "DD-r²SCAN": 0.61, "HISS": 0.62, "r²SCAN": 0.58}, "absorbed_light_that_frees_the_carrier_eV": {"HSE06": 4.47, "DD-r²SCAN": 5.01, "HISS": 5.09, "r²SCAN": 3.82}, "doubts_on_the_cross_section": "The coupling along the line is very weak, as it is where symmetry forbids it, so other vibrations, or a band just past the edge, may carry the capture.", "direct_multiphonon_cross_section_at_300_K_cm²": {"HSE06": "under 1e-24", "DD-r²SCAN": "under 1e-24", "HISS": "under 1e-24", "r²SCAN": 3e-22}, "in_HSE06": {"coupling_eV_per_u½Å": 0.0019, "coupling_taken_at": "Li_Al–Y_Al(+1)", "Sommerfeld_factor_at_300_K": 1.0}}, "agreement_between_methods": {"the_level_lies": {"in the gap's upper half": "HSE06, DD-r²SCAN, HISS and r²SCAN"}, "the_electron's_capture_is": {"inverted": "HSE06, DD-r²SCAN, HISS and r²SCAN"}, "the_hole's_capture_is": {"inverted": "HSE06, DD-r²SCAN, HISS and r²SCAN"}, "range_of_λ_among_the_hybrids_as_percent_of_its_mean": 9}, "atoms_in_HSE06": {"orbital_that_takes_the_carrier": "By Löwdin's projections at x = 0.5 and one k-point, which can make like atoms differ, it has 39% on Al2 (mostly p), 8% on Al4 (mostly p), 8% on N3 (mostly s), 6% on Al3 (mostly p) and 5% on N10 (mostly p), and 4% on the half of the atoms that is furthest from the defect.", "bonds_and_near_distances_that_change_most_Å_from_+1_to_0": ["N4–Li1 2.071 → 2.189", "N4–Y1 2.420 → 2.317", "N9–Al2 1.804 → 1.876", "Al2–N8 1.815 → 1.882", "Al1–N4 2.041 → 1.979", "Al5–N10 1.937 → 1.880"], "columns": "atom | place at x = 0, in Å from the defect's middle | move to x = 1, in Å | moments at x = 0 and 1, in μB | Bader charges likewise", "nearest_atoms": ["Li1 | -1.48 0.19 0.18 | -0.03 -0.01 0.00 | 0.03 0.05 | 0.85 0.86", "Y1 | 1.48 -0.19 -0.18 | 0.04 0.02 0.01 | 0.03 0.04 | 2.02 2.02", "N1 | -1.22 1.83 -0.68 | -0.01 0.00 0.00 | 0.01 0.01 | -2.44 -2.44", "N2 | -1.24 -0.09 2.02 | -0.01 0.00 0.00 | 0.01 0.01 | -2.44 -2.45", "N3 | -1.93 -1.35 -0.90 | 0.20 0.00 0.01 | 0.40 0.52 | -1.23 -1.23", "N4 | -0.54 -1.32 -0.88 | 0.19 -0.02 -0.02 | 0.33 0.32 | -1.29 -1.35", "N5 | 1.84 1.87 -0.67 | -0.01 0.02 -0.01 | 0.00 0.00 | -2.33 -2.34", "N6 | 1.83 -0.11 1.99 | -0.01 0.00 0.02 | 0.00 0.00 | -2.35 -2.36", "N7 | 3.46 -1.05 -0.67 | 0.00 -0.01 0.00 | 0.00 0.01 | -2.35 -2.35", "Al1 | 0.16 -1.02 -2.77 | 0.03 0.00 0.00 | 0.02 0.02 | 2.46 2.47", "Al2 | 7.79 0.10 0.09 | 0.17 -0.17 -0.09 | 0.01 0.33 | 2.42 1.90", "Al3 | -2.71 -0.99 -2.68 | -0.01 0.02 0.11 | 0.02 0.10 | 2.48 2.45", "N8 | 8.09 -0.10 1.86 | -0.03 0.01 0.01 | 0.00 0.05 | -2.48 -2.50", "N9 | 8.08 1.73 -0.62 | -0.01 -0.03 0.01 | 0.00 0.03 | -2.49 -2.49", "Al4 | -2.70 -2.92 -0.01 | -0.02 0.10 -0.01 | 0.02 0.12 | 2.47 2.43", "Al5 | 4.91 -0.10 -0.04 | 0.01 0.00 0.00 | 0.00 0.01 | 2.48 2.48", "N10 | 6.53 -0.98 -0.63 | -0.06 0.00 0.00 | 0.00 0.05 | -2.48 -2.50"]}, "curves_in_HSE06": {"columns": "x | Q in u½Å | the cell's energy in eV above its own minimum, of Li_Al–Y_Al(+1) | of Li_Al–Y_Al(0). Brackets mark a point that the curve leaves out, as one charge's electrons are changing their state there or before it, and a dash one that wasn't obtained.", "points": ["-1.73 | -3.57 | 2.592 | –", "-1.25 | -2.59 | 1.391 | –", "-0.81 | -1.67 | 0.593 | (2.304)", "-0.38 | -0.79 | 0.136 | (1.676)", "0.00 | 0.00 | 0.000 | 0.978", "0.25 | 0.52 | 0.060 | 0.571", "0.50 | 1.04 | 0.240 | 0.261", "0.75 | 1.55 | 0.544 | 0.067", "1.00 | 2.07 | 0.970 | 0.000", "1.36 | 2.83 | 1.809 | 0.146", "1.74 | 3.60 | 2.906 | 0.604", "2.12 | 4.38 | (4.221) | 1.400", "2.52 | 5.22 | (5.597) | 2.595"]}, "host_crystal": {"primitive_cell_Å": ["3.1071 0.0000 0.0000", "-1.5536 2.6908 0.0000", "0.0000 0.0000 4.9789"], "supercell_matrix": [[-4, 0, 0], [1, -2, 2], [2, 5, 0]], "nearest_image_Å": 12.4, "means_over_directions_in_r²SCAN": {"optical_permittivity": 4.24, "static_permittivity": 8.23, "mean_longitudinal_optical_phonon_meV": 113}, "masses_of_one_band_and_valley_in_HSE06": {"electron": {"density_of_states": 0.3, "harmonic_mean": 0.3}, "hole": {"density_of_states": 1.6, "harmonic_mean": 0.64}}}, "notes_on_the_results": {"notes_with_values_in_HSE06_unless_they_name_another_method": ["This Li_Al–Y_Al(0) lies 2.16 eV above the lowest that was found at that charge, and so is metastable. The level between the two charges' lowest states is at 1.13 eV from the valence band's edge.", "Li_Al–Y_Al(0) is never the lowest charge (a negative U), by at least 0.01 eV: +1 and -1 are equal at 1.12 eV from the valence band's edge.", "At its own structure Li_Al–Y_Al(0) has a lower electronic state than the one whose values are given: by 0.62 eV in r²SCAN (net spin 0 μB).", "At the other charge's structure Li_Al–Y_Al(0) has a lower electronic state than the one whose values are given: by 1.88 eV in HSE06 (net spin 0 μB), 1.88 eV in DD-r²SCAN (net spin 0 μB), 1.98 eV in HISS (net spin 0 μB) and 1.87 eV in r²SCAN (net spin 0 μB).", "In HSE06, DD-r²SCAN, HISS and r²SCAN the range of the electron's barrier includes an extension from a point at which two orbitals seem to mix, which tends to be too high."]}, "run_times": ["HSE06 relaxation and search for lower electronic states in our DFT code, 4 runs (160 atoms): 19 to 44 s each on one H100.", "HSE06 in our DFT code: both charges' relaxations, the points of both curves, and the searches for lower electronic states (160 atoms): 162 s on one H100.", "HSE06 relaxation of the perfect supercell, and band edges in the primitive cell, in our DFT code (160 atoms): 16 s on one H200.", "HSE06 electron–phonon couplings with the band edges in our DFT code (160 atoms): 92 s on one H100.", "DD-r²SCAN in our DFT code: both charges' relaxations, the points of both curves, and the searches for lower electronic states (160 atoms): 301 s on one H100.", "DD-r²SCAN relaxation of the perfect supercell, and band edges in the primitive cell, in our DFT code (160 atoms): 17 s on one H200.", "HISS in our DFT code: both charges' relaxations, the points of both curves, and the searches for lower electronic states (160 atoms): 213 s on one H100.", "HISS relaxation of the perfect supercell, and band edges in the primitive cell, in our DFT code (160 atoms): 34 s on one H200.", "r²SCAN in our DFT code: both charges' relaxations, the points of both curves, and the searches for lower electronic states (160 atoms): 507 s on 32 vCPUs (Intel Xeon 6975P-C).", "r²SCAN relaxation of the perfect supercell, and band edges in the primitive cell, in our DFT code (160 atoms): 12 s on one H200."]}